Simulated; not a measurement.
{"formula": "C18H36N8O8S2", "space_group": "P-1", "property": "band gap under pressure", "method": {"name": "r²SCAN+rVV10, from cells of slightly less and more volume with the shape and atoms relaxed, at 0 K", "program": "dft", "known_error": "In our tests of r²SCAN on nine mostly stiff crystals without moments, the gap's dE/d ln V was on average 1.0 eV from the measured one and its dE/dP 7 meV per GPa, though a soft crystal's error per GPa can be many times that."}, "notes": ["Its molecules, chains or layers are only weakly bound to one another, so the modulus, and any slope per GPa, is rough.", "The remaining notes are on the crystal's structure and ground state.", "The gap in r²SCAN+rVV10 is typically 20 to 30% too narrow, by our tests."], "caution": "Some of these results are doubtful; see the notes after them.", "values": {"gap_slope_with_pressure_meV_per_GPa": -56.7, "gap_slope_with_log_volume_eV": 0.84, "least_direct_gap_slope_with_log_volume_eV": null, "hydrostatic_bulk_modulus_GPa": 14.8}, "structure": {"cell": {"a": 5.275, "b": 10.332, "c": 11.717, "alpha": 73.23, "beta": 87.79, "gamma": 88.4}, "sites": [["C", "2i", 0.0232, 0.748, 0.0717], ["C", "2i", 0.0699, 0.5961, 0.1115], ["C", "2i", 0.0969, 0.737, 0.4026], ["C", "2i", 0.129, 0.626, 0.7653], ["C", "2i", 0.161, 0.4738, 0.818], ["C", "2i", 0.2272, 0.8305, 0.9917], ["C", "2i", 0.298, 0.9391, 0.2607], ["C", "2i", 0.346, 0.8342, 0.6269], ["C", "2i", 0.3642, 0.6858, 0.6919], ["H", "1a", 0, 0, 0], ["H", "1f", 0.5, 0, 0.5], ["H", "2i", -0.0024, 0.786, 0.1497], ["H", "2i", -0.0189, 0.9363, 0.3626], ["H", "2i", 0.0361, 0.3519, 0.2914], ["H", "2i", 0.113, 0.5597, 0.034], ["H", "2i", 0.0937, 0.6738, 0.8367], ["H", "2i", 0.1097, 0.1144, 0.2475], ["H", "2i", 0.1563, 0.2277, 0.9749], ["H", "2i", 0.1436, 0.3905, 0.4849], ["H", "2i", 0.2052, 0.4296, 0.7447], ["H", "2i", 0.237, 0.5728, 0.1666], ["H", "2i", 0.236, 0.2206, 0.5126], ["H", "2i", 0.3261, 0.4518, 0.8752], ["H", "2i", 0.3881, 0.1261, 0.1518], ["H", "2i", 0.4137, 0.6319, 0.626], ["H", "2i", 0.3914, 0.0696, 0.8436], ["H", "2i", 0.5041, 0.7735, 0.2586], ["H", "2i", 0.4728, 0.3277, 0.25], ["O", "2i", 0.1777, 0.9077, 0.6534], ["O", "2i", 0.1939, 0.9612, 0.9615], ["O", "2i", 0.4136, 0.7765, 0.9562], ["O", "2i", 0.4834, 0.1208, 0.4564], ["N", "2i", 0.1069, 0.2914, 0.5254], ["N", "2i", 0.1199, 0.8726, 0.3439], ["N", "2i", 0.264, 0.0709, 0.2173], ["N", "2i", 0.4922, 0.8761, 0.2246], ["S", "2i", 0.303, 0.6141, 0.3892]], "relaxed_in": "r²SCAN+rVV10", "starting_structure": "a measured one from the Crystallography Open Database"}, "ground_state": {"method": "r²SCAN+rVV10", "program": "dft", "energy_above_hull_meV_per_atom": 99, "band_gap_eV": 3.56, "magnetic_order": "none"}, "notes_on_the_results": {"notes": ["With 2% less and more volume (steps of 0.02 in ln V), and the shape and atoms relaxed, the pressure changes by +0.32 and −0.27 GPa, which is a bulk modulus of 14.8 GPa. Each 1% of volume changes a by 0.40%, b by 0.18% and c by 0.49%, and the angles too.", "The r²SCAN+rVV10 gap changes by −18 meV when squeezed and by +16 meV when stretched, so dE/d ln V is 0.84 eV and dE/dP is −56.7 meV per GPa.", "The least direct gap changes by −31 meV when squeezed and by +16 meV when stretched. Those make no single slope. The squeezed side alone gives a dE/d ln V of 1.53 eV and the stretched side 0.79, and neither counts as a result.", "A slope of under 1 eV in the volume is within the method's error, so even its sign is unsure.", "The remaining notes are on the crystal's structure and ground state.", "Its volume ends 7% smaller than in the measured structure from which it began. The calculation leaves out thermal and zero-point expansion."]}, "run_times": {"this_property": ["r²SCAN+rVV10 relaxation in a fixed cell, 9 runs (72 atoms, 72 k-points): from 30 s (1 step) to 1.9 min (9 steps) on 16 vCPUs (AMD EPYC), summing to 13 min.", "r²SCAN+rVV10 single point with band energies, 3 runs (72 atoms, 16 k-points, bands at 51 k-points): 20 to 27 s each on 16 vCPUs (AMD EPYC), summing to 70 s.", "Together these used 3.8 vCPU-hours."]}}